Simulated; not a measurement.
{"formula": "La2Ni4ZnAs3", "space_group": "P-4m2", "property": "optical response and colour of a metal", "method": {"name": "r²SCAN", "program": "dft", "known_error": "In our tests on 21 metals, its reflectance near 633 nm missed the measured one by 4 percentage points in the median, but by 19 to 28 in copper, TiN and AuAl₂, and in an earlier test by 38 in VN."}, "notes": ["The spectrum is that of independent particles, without local fields or spin–orbit coupling. The free electrons' damping isn't calculated, but taken as 0.1 eV. The transitions between bands are smeared by 0.1 eV, and their lifetimes, which would smooth peaks and dips, are left out.", "A reflectance is a flat surface's at normal incidence, and the colour is that of its mirror reflection in daylight. They and ε are means over polarisations. The film is free-standing and has that mean ε, and the sunlight is AM1.5G. The sphere is far smaller than the wavelength, and a value for a range is a mean over photon energy.", "r²SCAN misplaces the f levels of La, so the transitions from or to them are unreliable.", "The lowest plasmon is taken as the first energy at which ε₁ rises through zero with an ε₂ under 2, or under 5 if that zero is sharp. The strongest peak of energy loss can lie far higher. Over 8 eV ε₁ often grazes zero, so the plasmon can be many eV wide, and another zero could have counted. Its energy hasn't been tested against measurement."], "structure": {"cell": {"a": 4.176, "c": 9.645}, "sites": [["La", "2g", 0, 0.5, 0.244], ["Ni", "1a", 0, 0, 0], ["Ni", "1b", 0.5, 0.5, 0], ["Ni", "2g", 0, 0.5, 0.6228], ["Zn", "1c", 0.5, 0.5, 0.5], ["As", "1d", 0, 0, 0.5], ["As", "2g", 0, 0.5, 0.8711]], "relaxed_in": "r²SCAN", "starting_structure": "a calculated one from the Alexandria database"}, "values": {"unscreened_plasma_energy_of_free_electrons_eV": 3.53, "least_unscreened_plasma_energy_over_polarisations_eV": 2.82, "polarisation_of_plasmon_and_onset": "across c", "lowest_plasmon_eV": 14.74, "interband_onset_eV": null, "reflectance_percent": {"450 nm": 43, "550 nm": 44, "633 nm": 42, "650 nm": 43}, "permittivity_at_633_nm": {"ε1": 2.4, "ε2": 12}, "interband_ε2": {"0.5 eV": 71, "0.75 eV": 29, "1 eV": 20, "1.25 eV": 21, "1.5 eV": 15, "2 eV": 12, "3 eV": 9.3, "5 eV": 8.9}, "colour_CIELAB": {"L*": 72, "a*": -3, "b*": 2, "C*": 3}, "sunlight_absorbed_by_an_opaque_piece_percent": 49, "daylight_through_a_10_nm_film_percent": 32, "width_of_hyperbolic_range_eV": 0.0, "absorption_of_a_small_sphere_in_water_um2_per_um3": {"400 to 700 nm": 18, "700 to 1350 nm": 7.8}, "mean_interband_ε2_from_800_to_2500_nm": 26}, "ground_state": {"method": "r²SCAN", "program": "dft", "energy_above_hull_meV_per_atom": 46, "magnetic_order": "none"}, "notes_on_the_results": {"notes": ["The free electrons' plasma energy is 3.53 eV (3.8 across c and 2.8 along c). The plasmon is given for light polarised across c, where the crystal conducts best. That polarisation's ε₁ first rises through zero at 1.37 eV, but with an ε₂ of 17 that is too damped to count as a plasmon. The lowest zero that is sharp, or has little loss, is the plasmon at 14.74 eV.", "Up to 8 eV, the mean ε₂ of the transitions between bands has local peaks of 11 at 4.4 eV and 9.5 at 6.1 eV. For light polarised across c, the ε₂ of the transitions between bands is already over 1 at 0.3 eV, the lowest energy that is looked at, so no onset is given. A clear window, in which it stays under 1 just above the plasmon, is looked for only where the plasmon lies under 5 eV.", "At 633 nm, depending on the polarisation, it reflects 45% across c and 37% along c, a contrast of 8 points.", "The absorption of a small sphere of it in water has no strong, clear peak between 0.5 and 5 eV, but rises to 50 μm² per μm³ by 5 eV. The sphere's plasmon needs ε₁ near −3.5 and a small ε₂.", "From 1.37 eV to 1.81 eV, ε₁ is negative for one polarisation and positive for another, and that is the widest of several such stretches. But to count as hyperbolic it has to be larger in size than ε₂ in both, and no such range is 0.05 eV wide. Within that stretch it comes nearest at 1.56 eV, where ε is 3.6 + 18i across c and −4.8 + 13i along c."]}, "run_times": {"this_property": ["r²SCAN single point with independent-particle optics (10 atoms, 384 k-points, 192-point k-mesh for the optics, 173 bands, k·p interpolation between the k-points): 2.3 min on 4 vCPUs (AMD EPYC)."]}}